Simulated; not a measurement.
{"formula": "VCr3Al2C2", "space_group": "P3m1", "property": "magnetic ground state among collinear orders", "method": {"name": "r²SCAN", "program": "dft", "known_error": "On metals of V to Ni other than oxides and halides in our tests, it told rightly whether a magnet has a net moment or is an antiferromagnet in 82 of 96, made strong magnets' net moments 14% too large on average, and gave moments to 13 of 22 that have no magnetic order. Its competing phases and elements may have used any of our builds. Put on one zero, their energies agreed within 0.13 meV per atom in nine of ten, but about one magnetic run in fifty ended in another state."}, "notes": ["The moments are spins alone, and a site's is that within a sphere whose radius is about 0.4 of its atom's shortest bond.", "A label such as Cr1 counts that element's sites, in the structure's order.", "r²SCAN puts the magnetic metals Cr, Fe and Co too low in energy beside many of their compounds, so one that has been made can seem unstable, most of all where that element is among its competing phases.", "Plain r²SCAN's moments in the antiferromagnetic metals that we tested were about right where the measured ones are large, but 1 to 2 μB too high where those are about 2 μB or less. Plain r²SCAN also gives moments, small or large, to many metals that have no magnetic order."], "caution": "Some of these results are doubtful; see the notes after them.", "structure": {"cell": {"a": 2.863, "c": 12.908}, "sites": [["V", "1a", 0, 0, 0], ["Cr", "1a", 0, 0, 0.3313], ["Cr", "1b", "1/3", "2/3", 0.5006], ["Cr", "1b", "1/3", "2/3", 0.8268], ["Al", "1a", 0, 0, 0.6627], ["Al", "1b", "1/3", "2/3", 0.1673], ["C", "1c", "2/3", "1/3", 0.4157], ["C", "1c", "2/3", "1/3", 0.9124]], "relaxed_in": "r²SCAN", "starting_structure": "a calculated one, made by putting other elements into a structure from the Materials Project or the Crystallography Open Database and relaxing it with the learned potential PET-OMat"}, "values": {"magnetic_order": "antiferromagnetic", "kind_of_order_is_decided_in_this_method": true, "net_moment_μB_per_formula_unit": 0.0, "site_moments_μB": {"V": [0.16, -0.16], "Cr1": [1.31, -1.31], "Cr2": [1.33, -1.33], "Cr3": [1.47, -1.47], "Al1": [0.03, -0.03], "C1": [0.1, -0.1], "C2": [0.04, -0.04]}, "list_of_orders": [{"order": "the ground state's order (spins opposed in 2/3 of the Cr1–Cr2 pairs at 2.70 Å, none of the Cr2–Cr3 pairs at 4.23 Å and 1/3 of the Cr1–Cr3 pairs at 6.66 Å)", "energy_meV_per_magnetic_atom": -55}, {"order": "spins opposed in 2/3 of the Cr1–Cr2 pairs at 2.70 Å, none of the Cr2–Cr3 pairs at 4.23 Å and 2/3 of the Cr1–Cr3 pairs at 6.66 Å", "energy_meV_per_magnetic_atom": -49}, {"order": "spins opposed in all of the Cr1–Cr2 pairs at 2.70 Å, none of the Cr2–Cr3 pairs at 4.23 Å and none of the Cr1–Cr3 pairs at 6.66 Å (0.2 to 1.4 μB on Cr)", "energy_meV_per_magnetic_atom": -0.6}, {"order": "parallel spins (1.1 to 1.4 μB on only 2/3 of the Cr)", "energy_meV_per_magnetic_atom": 0}]}, "ground_state": {"method": "r²SCAN", "program": "dft", "energy_above_hull_meV_per_atom": 48}, "notes_on_the_results": {"notes": ["By their coarse meshes of k-points, the list's energies can be several meV off.", "Spins are opposed in 2/3 of the Cr1–Cr2 pairs at 2.74 Å and in 2/3 of the Cr1–Cr1 pairs at 2.86 Å.", "This is the lowest state found from 22 collinear starts. The list's distances and energies, per Cr, are from rougher runs with fewer k-points, on the structure relaxed from parallel spins. With the two compared states relaxed and with the full k-points, this state lies 70 meV per Cr below parallel spins. The list leaves out further states, from +15.7 up.", "In its magnetic order, a distortion strains the crystal by up to 0.3% and shifts atoms by up to 0.04 Å, which is averaged out in the structure that is given."]}}